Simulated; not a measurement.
{"formula": "Pd5CuGa6", "space_group": "Cmmm", "property": "Bader charges", "method": {"name": "r²SCAN, with Bader's analysis of the density", "program": "our DFT code", "known_error": "In our tests on over 100 crystals, our DFT code's and VASP's mean charges of an element differed by 0.01 e in the median, and by about 0.3 e at most, in perchlorates, where our DFT code's match a calculation with all the electrons."}, "notes": ["Sites are numbered by element in the order of the structure's list, and are given only where an element's atoms differ by 0.05 e or more.", "A Bader charge is not an oxidation state: in a salt it's usually smaller, and in an alloy it also counts how the atoms share the space.", "Our own script averages the atoms' charges, and gives any maximum of the density on a bond between two like atoms of a non-metal or metalloid to those atoms.", "Electrons between the atoms, as in an electride, count as an atom's unless the density has a maximum there."], "structure": {"cell": {"a": 4.294, "b": 12.93, "c": 6.217}, "sites": [["Pd", "2a", 0, 0, 0], ["Pd", "4i", 0, 0.3323, 0], ["Pd", "4j", 0, 0.3331, 0.5], ["Cu", "2d", 0, 0, 0.5], ["Ga", "4l", 0, 0.5, 0.2549], ["Ga", "8n", 0, 0.1647, 0.252]], "relaxed_in": "r²SCAN", "starting_structure": "a calculated one from the Alexandria database"}, "values": {"mean_charges_e": {"Pd": -0.57, "Cu": -0.09, "Ga": 0.49}, "charges_of_unlike_sites_e": {"Pd1": -0.6, "Pd2": -0.51, "Pd3": -0.6, "Ga1": 0.45, "Ga2": 0.51}, "mean_basin_volumes_Å3": {"Pd": 16.8, "Cu": 12.9, "Ga": 12.6}}, "ground_state": {"method": "r²SCAN", "program": "our DFT code", "energy_above_hull_meV_per_atom": 96, "magnetic_order": "none"}, "notes_on_the_results": {"notes": ["The remaining notes are on the crystal's structure and ground state.", "The crystal's relaxation began in space group C2/m with 12 atoms in the primitive cell, and ended within 0.03 Å of the higher symmetry of space group Cmmm."]}, "run_times": {"this_property": ["Our DFT code, r²SCAN single point with Bader charges (12 atoms, 540 k-points): 19 s on 16 vCPUs (Intel Xeon)."]}}